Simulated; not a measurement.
{"material": "amorphous Ta₆₆Nb₁₈Zr₁₁La₅ oxide", "family": "optical oxide films and glasses", "design": {"base": "Ta", "second": "Zr", "second_percent": 11, "third": "La", "third_percent": 5, "fourth": "Nb", "fourth_percent": 18}, "nominal_atomic_percent": {"La": 1.47, "Nb": 5.3, "O": 70.54, "Ta": 19.44, "Zr": 3.24}, "method": "The learned potential PET-MAD-S 1.6 cooled 6 melts of about 99 atoms (starting temperature 4000 to 4400 K) at 87 to 97 K/ps, with its pressure corrected to DFT's, to 45% of their starting temperature, and then to 300 K in a few ps. r²SCAN+rVV10 then relaxed each glass's atoms and volume at 0 K. Springs kept the hot anions from pairing. So fast a quench leaves more disorder than a real glass has, and the composition may really crystallise or unmix. VASP then calculated the cells in r²SCAN+rVV10 at one k-point, without spin. A cell counts as relaxed if no force is over 0.15 eV/Å. A learned potential proposes how the ions follow a strain or a field, and directions in which it slides are pinned. That can leave one cell's modulus a fifth too high. The moduli are Voigt's averages, an upper bound. Neighbours are counted within 1.32 times the cation's usual distance to its three nearest anions, and their means are over the cations. The mean bond length averages each kind of bond's median. The formation energy is from the elements' crystals and molecules, whose runs had their own cutoff and k-meshes, with no correction. The electrons' responses are plain r²SCAN's. The spectrum is of independent electrons on a finer mesh, with the empty bands raised by HSE06's shift. Tauc's line is fitted where α is 30,000 to 200,000 per cm, and no gap is given where it ends well below the cells' lowest transitions. The index is at 633 nm, from ε∞ in a finite field, with that spectrum's dispersion.", "check_against_measurements": {"summary": "Against measurements on dense films and bulk glasses of oxides and oxynitrides, this method's mean error, and its root-mean-square error in a change, were: density 1% low and 5% (45 cases); Young's modulus 18% low and 21% (29 cases); index 1% high and 3% (34 cases); dielectric constant κ 3% low and 37% (76 cases); Tauc gap 13% low and 23% (31 cases, and 1 with no value). Over amorphous materials of all sorts, they were 1% high and 2% for 50 bond lengths, and 1% high and 13% for 53 coordination numbers. No formation energy or thermal conductivity was compared.", "properties": {"density": {"bar": "met", "least_change_taken_as_resolved": "12%"}, "Young's modulus": {"bar": "missed, with an error in a change of 21% (23% among films), against a bar of 11% and 64% for predicting no change", "least_change_taken_as_resolved": "26%"}, "refractive index": {"bar": "missed, with an error in a change of 4.1% among films, against a bar of 3.5% and 19% for predicting no change", "least_change_taken_as_resolved": "7%"}, "dielectric constant κ": {"bar": "missed, with an error in a change of 37% (45% among films), against a bar of 15% and 90% for predicting no change", "least_change_taken_as_resolved": "57%"}, "Tauc gap": {"bar": "missed, with an error in a change of 23%, against a bar of 9% and 39% for predicting no change", "least_change_taken_as_resolved": "26%"}, "mean bond length": {"bar": "missed, with an error in a change of 2.7% among films, against a bar of 2% and 22% for predicting no change", "least_change_taken_as_resolved": "4%"}, "mean coordination number": {"bar": "missed, with an error in a change of 13% (15% among films), against a bar of 10% and 69% for predicting no change", "least_change_taken_as_resolved": "17%"}}}, "density_g_per_cm3": {"mean": 6.799, "standard_error": 0.2, "cells": 6}, "youngs_modulus_gpa": {"mean": 88.724, "standard_error": 9.195, "cells": 6}, "refractive_index": {"mean": 2.108, "standard_error": 0.031, "cells": 4}, "static_dielectric_constant": {"mean": 19.359, "standard_error": 1.391, "cells": 4}, "tauc_gap_ev": {"mean": 4.477, "standard_error": 0.06, "cells": 4}, "mean_coordination": {"mean": 5.886, "standard_error": 0.118, "cells": 6}, "mean_bond_length_angstrom": {"mean": 2.022, "standard_error": 0.01, "cells": 6}, "formation_energy_ev_per_atom": {"mean": -3.09, "standard_error": 0.011, "cells": 6}, "reuss_lower_bound_on_youngs_modulus_gpa": 78.8, "neighbours": {"La": {"O": {"number": 8.0, "median_distance_angstrom": 2.513}}, "Nb": {"O": {"number": 5.419, "median_distance_angstrom": 1.949}}, "O": {"La": {"number": 0.172, "median_distance_angstrom": 2.513}, "Nb": {"number": 0.401, "median_distance_angstrom": 1.949}, "Ta": {"number": 1.592, "median_distance_angstrom": 1.969}, "Zr": {"number": 0.294, "median_distance_angstrom": 2.124}}, "Ta": {"O": {"number": 5.75, "median_distance_angstrom": 1.969}}, "Zr": {"O": {"number": 6.474, "median_distance_angstrom": 2.124}}}, "spectrum": {"note": "Near and below the gap it includes the defect states that so fast a quench leaves.", "photon_energy_ev": [3.5, 4.0, 4.5, 5.0, 5.5, 6.0, 6.5, 7.0, 7.5], "epsilon_2": [0.0, 0.0, 0.046, 0.624, 2.258, 4.162, 5.225, 5.52, 5.296]}, "notes_on_the_results": {"remarks": ["HSE06's highest filled and lowest empty levels at Γ, which may be a defect's, lie 4.47, 4.32, 4.32, 4.49 eV apart in the cells. It puts the six levels on each side of the gap 1.07 eV further apart, on average, than r²SCAN does.", "Tauc's line is fitted to the cells' mean r²SCAN spectrum of independent electrons, raised by that much, where α is 30,000 to 200,000 cm⁻¹. α first reaches 10,000 cm⁻¹ at 4.65 eV and 100,000 cm⁻¹ at 5.20 eV.", "The cells' own indices are 2.109, 2.130, 2.170, 2.019, and those cells' mean density is 6.622 g/cm³."]}, "run_times": ["melt and quench on the learned potential PET-MAD-S 1.6 (with VASP's single points, to correct its pressure), 6 runs (98 to 102 atoms): 4,207 to 4,704 s each on 4 vCPUs (Intel Xeon).", "r²SCAN+rVV10 relaxation in VASP, 6 runs (98 to 102 atoms): 489 to 4,031 s each on 16 vCPUs (AMD EPYC, Intel Xeon).", "r²SCAN response to a field in VASP, 4 runs (98 to 102 atoms): 2,615 to 5,898 s each on 16 vCPUs (AMD EPYC, Intel Xeon).", "r²SCAN response to a field in VASP (again, by damped steps, as the Born charges had missed their sum rule) (98 atoms): 4,809 s on 16 vCPUs (AMD EPYC).", "r²SCAN+rVV10 force constants in VASP, 4 runs (98 to 102 atoms): 581 to 714 s each on 16 vCPUs (AMD EPYC, Intel Xeon).", "r²SCAN+rVV10 elastic constants in VASP, 6 runs (98 to 102 atoms): 1,076 to 1,743 s each on 16 vCPUs (AMD EPYC).", "HSE06 levels in VASP, 4 runs (98 to 102 atoms): 313 to 521 s each on 16 vCPUs (AMD EPYC, Intel Xeon).", "r²SCAN optical spectrum in VASP, 4 runs (98 to 102 atoms): 693 to 1,307 s each on 16 vCPUs (AMD EPYC)."]}